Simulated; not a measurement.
{"formula": "AgAu2F8", "space_group": "C2", "property": "band gap and magnetic moments under pressure", "method": {"name": "r²SCAN, from cells of slightly less and more volume with the shape and atoms relaxed, at 0 K", "program": "dft", "known_error": "In our tests of r²SCAN on nine mostly stiff crystals without moments, the gap's dE/d ln V was on average 1.0 eV from the measured one and its dE/dP 7 meV per GPa, though a soft crystal's error per GPa can be many times that, and those tests say nothing of a magnet's slopes."}, "notes": ["The remaining notes are on the crystal's structure and ground state.", "The ground state's two gaps alone don't show whether spin–orbit coupling has inverted the bands.", "r²SCAN can choose the wrong magnetic order, or give one to a crystal that really has none."], "caution": "Some of these results are doubtful; see the notes after them.", "values": {"gap_slope_with_pressure_meV_per_GPa": null, "gap_slope_with_log_volume_eV": 1.47, "least_direct_gap_slope_with_log_volume_eV": 2.01, "log_moment_slope_with_log_volume": 0.09, "hydrostatic_bulk_modulus_GPa": null}, "structure": {"cell": {"a": 12.075, "b": 5.43, "c": 11.498, "beta": 119.44}, "sites": [["Ag", "4c", 0.0005, 0, 0.2375], ["Au", "4c", 0.2493, 0.9957, 0.6237], ["Au", "4c", 0.2493, 0.9992, 0.1254], ["F", "4c", 0.1194, 0.6991, 0.2361], ["F", "4c", 0.1201, 0.3001, 0.8821], ["F", "4c", 0.1207, 0.1901, 0.1358], ["F", "4c", 0.1209, 0.808, 0.4794], ["F", "4c", 0.1207, 0.8125, 0.9764], ["F", "4c", 0.1224, 0.6985, 0.7342], ["F", "4c", 0.1225, 0.2892, 0.3845], ["F", "4c", 0.1243, 0.1858, 0.6411]], "relaxed_in": "r²SCAN", "starting_structure": "a calculated one from the Alexandria database"}, "ground_state": {"method": "r²SCAN", "program": "dft", "energy_above_hull_meV_per_atom": 36, "band_gap_eV": 0.1, "band_gap_with_spin_orbit_eV": 0.06, "magnetic_order": "ferromagnetic", "kind_of_order_is_decided_in_this_method": false}, "notes_on_the_results": {"notes": ["With 1% less and more volume (steps of 0.01 in ln V), and the shape and atoms relaxed, in the same magnetic order, the pressure changes by +0.35 and −0.31 GPa, which is a bulk modulus of 32.5 GPa. Each 1% of volume changes a by 0.44%, b by 0.27% and c by 0.46%, and the angles too. Since layers, chains and molecules are too easily squeezed without dispersion forces, that modulus can't be trusted, and nor can a slope per GPa, so neither counts as a result.", "The r²SCAN gap changes by −14 meV when squeezed and by +15 meV when stretched, so dE/d ln V is 1.47 eV and dE/dP is −45.3 meV per GPa.", "The least direct gap changes by −19 meV when squeezed and by +21 meV when stretched, so its dE/d ln V is 2.01 eV and its dE/dP is −61.8 meV per GPa.", "The integral of the spin density's size, which is 0.10 μB per atom, changes by −0.09% when squeezed and by +0.10% when stretched, so d ln m/d ln V is 0.09. The net moment doesn't change.", "Its elastic constants didn't settle whether the structure is mechanically stable, and these results are for it with its symmetry kept.", "Spin–orbit coupling may invert the bands, and these values, which leave it out, could then be far off.", "The remaining notes are on the crystal's structure and ground state.", "The crystal's relaxation began in space group I422 with 11 atoms in the primitive cell, and didn't keep that symmetry.", "The crystal lies 36 meV per atom above another structure of this formula, a measured one (COD 1509209) in space group P2_1/c.", "The magnetic order is undecided, since the lowest states are too close to rank with confidence.", "Without a U, the gap in r²SCAN of a compound with moments on an open d shell can be several times too narrow."]}, "run_times": {"this_property": ["r²SCAN relaxation in a fixed cell, 9 runs (44 atoms, 160 k-points, spin-polarised): from 2.6 min (1 step) to 21 min (10 steps) on 16 vCPUs, summing to 1.8 h.", "r²SCAN single point, 3 runs (22 atoms, spin-polarised): from 38 s (120 k-points) to 81 s (288 k-points) on 16 vCPUs (Intel Xeon), summing to 3.2 min.", "r²SCAN single point with band energies, 3 runs (22 atoms, spin-polarised): from 93 s (120 k-points, bands at 141 k-points) to 3.7 min (288 k-points, bands at 218 k-points) on 16 vCPUs (Intel Xeon), summing to 7.8 min.", "Together these used 31 vCPU-hours."]}}